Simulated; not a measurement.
{"formula": "BeZnSi2As4", "space_group": "I-4", "property": "large polarons", "method": {"name": "r²SCAN, by Fröhlich's model and Feynman's solution of it, from the band masses, the Born charges and the vibrations at Γ", "program": "dft", "known_error": "In our tests on six simple semiconductors and halides, the electrons' coupling lay within 20% of the value that follows from measurements in five (listed by Devreese, arXiv:cond-mat/0004497) and was half of it in CuCl (whose measured phonon we took from memory), and holes, edges of d or f bands and compounds of Pb, Bi or Po weren't tested."}, "notes": ["Spin–orbit coupling is left out. Where an edge is made of the levels of As, other than s levels, it can change that carrier's mass severalfold, and the other values change with the mass.", "Masses are in electron masses, at the polar phonons' energy from each band edge, and α is the Fröhlich coupling. The model leaves out short-range forces, which can trap a carrier whatever its α.", "Here k is in the reciprocal vectors of the cell that is given.", "The remaining notes are on the crystal's structure and ground state.", "The gap in r²SCAN is typically 20 to 30% too narrow, by our tests."], "caution": "Some of these results are doubtful; see the notes after them.", "structure": {"cell": {"a": 5.464, "c": 10.814}, "sites": [["Be", "2a", 0, 0, 0], ["Zn", "2c", 0, 0.5, 0.25], ["Si", "2b", 0, 0, 0.5], ["Si", "2d", 0, 0.5, 0.75], ["As", "8g", 0.2374, 0.248, 0.8802]], "relaxed_in": "r²SCAN", "starting_structure": "a calculated one from the Open Quantum Materials Database"}, "values": {"electron_frohlich_coupling": null, "electron_polaron_binding_meV": null, "electron_polaron_mass_m_e": null, "hole_frohlich_coupling": 0.136, "hole_polaron_binding_meV": 6.1, "hole_polaron_mass_m_e": 0.4, "mean_longitudinal_polar_phonon_meV": 45}, "ground_state": {"method": "r²SCAN", "program": "dft", "energy_above_hull_meV_per_atom": 10, "magnetic_order": "none"}, "notes_on_the_results": {"notes": ["ε∞ is 10.30 and ε₀ is 11.6, and 1/ε∞ − 1/ε₀, as a mean over directions, is 0.0108. The longitudinal polar modes that screen most lie between 29 and 63 meV.", "Electrons, at a point near k = (0.11, 0, 1): the conductivity mass is 0.33, and α uses ⟨√m⟩² = 0.33. Summed over the polar modes, α is 0.11, and with a mean phonon of 45 meV the length √(ħ/2mω) is 16.0 Å. The polaron is bound by 5.0 meV, and its mass is 0.34. None of these numbers for the electrons counts as a value, since in r²SCAN another valley at a point near k = (0, 0, 0.04), or a flat stretch of the band, lies within 0.05 eV of their edge, and the model leaves that out.", "Holes, at Γ: the conductivity mass is 0.39, and α uses ⟨√m⟩² = 0.51, over 3 bands. Summed over the polar modes, α is 0.14, and with a mean phonon of 45 meV the length √(ħ/2mω) is 13.0 Å. The polaron is bound by 6.1 meV, and its mass is 0.40. By direction and band, the masses run from about 0.11 to 3.0 or more, so one mass stands for them only roughly.", "Each band within 0.12 eV of an edge is calculated out to 0.4 Å⁻¹ from it, and interpolated smoothly between the calculated directions. The conductivity mass is from the carriers' mean squared speed in those bands, by Boltzmann's weights. Their kT is set to two fifths of the phonons' energy, so that a parabolic band's current would be carried at that energy.", "For the coupling and the range of masses, a band is taken as a parabola in each direction, which understates α and the polaron's mass where it flattens further out. Where it doesn't reach the phonons' energy, the parabola is fitted where it comes nearest to that, and is rough. In the coupling, a split-off band counts by its Boltzmann factor at 300 K, or is left out if it's over 0.04 eV away and flat in some direction. A polaron's mass is the conductivity mass times the factor that Feynman's whole solution gives for the ellipsoid that best fits its band.", "With so narrow a calculated gap, ε∞ and a light band's mass can be far off, and the polarons' values with them."]}, "run_times": {"this_property": ["r²SCAN DFPT Γ-point phonons, permittivity and Born charges with their ground state (8 atoms, 128 k-points, 432-point k-mesh for the density and further k-points of its own for the field's response): 55 s on 16 vCPUs (AMD EPYC).", "r²SCAN single point with band energies (8 atoms, 75 k-points, bands at 197 k-points): 12 s on 16 vCPUs (AMD EPYC).", "r²SCAN single point with band energies, 5 runs (8 atoms, 75 k-points): from 5 s (bands at 6 k-points) to 30 s (bands at 169 k-points) on 4 vCPUs, summing to 57 s.", "Together these used 22 vCPU-minutes."]}}